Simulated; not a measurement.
{"formula": "CsSbTe2", "space_group": "P2_1/c", "property": "Mössbauer parameters", "of": {"nucleus": "121Sb"}, "method": {"name": "r²SCAN+rVV10", "program": "dft", "known_error": "In our tests its isomer shifts missed 16 measured ones by 0.5 mm/s on average, and its quadrupole couplings missed 83 measured ones of various elements, three of them Sb's, by 10% in the median."}, "notes": ["The parameters are for atoms at rest. Velocities are for the γ ray of 37.13 keV. The coupling is eQVzz, for the ground level's tabulated quadrupole moment Q of −543 mb (Stone, IAEA, INDC(NDS)-0833, 2021).", "The isomer shift is against InSb, from the density at the nucleus by a straight line that is fitted to the measured shifts of 16 sites. In our tests that line put InSb itself at +0.47 mm/s, and not at zero. How well it ranks similar crystals hasn't been tested.", "Spin–orbit coupling is left out, which can move the gradients at and beside Sb and Te. In our tests it moved some heavy elements' by next to nothing, and Bi's in Bi₂Se₃ by over half.", "The remaining notes are on the crystal's structure and ground state.", "Without spin–orbit coupling, a narrow gap in r²SCAN+rVV10 of a compound of Sb, Te, Hg or Tl can be too wide as well as too narrow."], "values": {"sites": {"Sb": {"isomer_shift_mm_per_s": -4.22, "quadrupole_coupling_mm_per_s": 7.12, "Vzz_1e21_V_per_m2": -16.2, "asymmetry": 0.77, "Vzz_axis": "at 50° to its shortest bond (to Te)"}}}, "structure": {"cell": {"a": 7.777, "b": 10.88, "c": 8.012, "beta": 102.61}, "sites": [["Cs", "4e", 0.1783, 0.0532, 0.2808], ["Sb", "4e", 0.4116, 0.6702, 0.3688], ["Te", "4e", 0.1586, 0.7533, 0.5398], ["Te", "4e", 0.3269, 0.0761, 0.7919]], "relaxed_in": "r²SCAN+rVV10", "starting_structure": "a guess, made by putting other elements into another crystal's structure, and relaxing or resizing it with learned potentials"}, "ground_state": {"method": "r²SCAN+rVV10", "program": "dft", "energy_above_hull_meV_per_atom": 0, "magnetic_order": "none"}, "notes_on_the_results": {"notes": ["By Löwdin's projections, Sb's valence shell holds 1.82 s and 2.81 p electrons, of which the p orbital along the axis of Vzz holds 1.04 electrons, and the two across it 0.88 each on average. These counts move charge from anions to cations, so they compare only between sites with like neighbours, and to about 0.03 electron. In our tests an imbalance of under 0.2 electron followed the gradient poorly. In a few test crystals an s electron was worth about −19 mm/s of shift, and a p electron +1."]}, "run_times": {"this_property": ["r²SCAN+rVV10 single point with electric field gradients (16 atoms, 60 k-points): 33 s on 16 vCPUs (Intel Xeon).", "r²SCAN+rVV10 single point (16 atoms, 60 k-points): 33 s on 16 vCPUs (Intel Xeon).", "Together these used 18 vCPU-minutes."]}}